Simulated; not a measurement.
{"series": "A dangling bond takes a halogen from a molecule (the etchant: HBr; the atom's end groups: none; the atom's bonds to the solid: 3)", "what_changes": "the surface and its site", "about": "These values are gathered from the members' own records, and the series may have further members that aren't given here. A pair of members is compared in the methods that have both. The methods disagree on it if two put it in opposite orders, each by more than any stated margin, and it's otherwise too close to tell if one is within that margin. Signs are counted likewise. A percentage is null where the mean size is within the margin. Agreement between methods doesn't show that they're right.", "quantities": [{"quantity": "the barrier from the lowest earlier minimum on the surface to the saddle, in eV", "methods_and_checks": [{"for": ["Ge(110), with one H on each top Ge atom; site 1; (*Ge)(*GeH)₂Ge"], "about": "Plane-wave PAW DFT on slabs in the DFT code, with no zero-point terms. A learned potential proposed the structures, r²SCAN+rVV10 converged them, and any other method is a single point on those. For five abstractions of H from silanes and germane by H or Br atoms in the gas, whose measured activation energies are 0.03 to 0.22 eV, r²SCAN+rVV10 and HSE06-D3(BJ) gave no barrier, and CCSD(T) on r²SCAN+rVV10's paths was 67% too low, so all missed our mark. RPBE has no dispersion term, so can put a state that dispersion binds, as it does a large adsorbed molecule, far too high. The methods' agreement is therefore also counted without it."}, {"for": ["Si(100)-(2×1), with one Cl on each dimer atom; site 1; (*Si)₂(*SiCl)Si", "Si(100)-(2×1), with one F on each dimer atom; site 1; (*Si)₂(*SiF)Si", "Si(111), with one F on each top Si atom; site 1; (*Si)₃Si"], "about": "Plane-wave PAW DFT on slabs in the DFT code, with no zero-point terms. A learned potential proposed the structures, r²SCAN+rVV10 converged them, and any other method is a single point on those. For five abstractions of H from silanes and germane by H or Br atoms in the gas, whose measured activation energies are 0.03 to 0.22 eV, r²SCAN+rVV10 and HSE06-D3(BJ) gave no barrier, and CCSD(T) on r²SCAN+rVV10's paths was 67% too low, so all missed our mark. RPBE has no dispersion term, so can put a state that dispersion binds, as it does a large adsorbed molecule, far too high. The methods' agreement is therefore also counted without it. A value “on a cluster” is a hybrid's on the slab, corrected to the named method on a cluster that is cut from it, and so isn't independent of that hybrid's."}], "members": [{"member": "Ge(110), with one H on each top Ge atom; site 1; (*Ge)(*GeH)₂Ge", "note": "No path was found."}, {"member": "Si(100)-(2×1), with one Cl on each dimer atom; site 1; (*Si)₂(*SiCl)Si", "note": "Its own record lists a doubt.", "r²SCAN+rVV10": 0.56, "CCSD(T) on a cluster": 0.78, "HSE06-D3(BJ)": 0.68, "rev-vdW-DF2": 0.65, "RPBE": 0.77, "ωB97M-V on a cluster": 0.81}, {"member": "Si(100)-(2×1), with one F on each dimer atom; site 1; (*Si)₂(*SiF)Si", "note": "Its own record lists a doubt.", "r²SCAN+rVV10": 0.63, "CCSD(T) on a cluster": 0.83, "HSE06-D3(BJ)": 0.72, "rev-vdW-DF2": 0.68, "RPBE": 0.61, "ωB97M-V on a cluster": 0.84}, {"member": "Si(111), with one F on each top Si atom; site 1; (*Si)₃Si", "note": "Its own record lists a doubt.", "r²SCAN+rVV10": 0.57, "CCSD(T) on a cluster": 0.77, "HSE06-D3(BJ)": 0.69, "rev-vdW-DF2": 0.66, "RPBE": 0.74, "ωB97M-V on a cluster": 0.81}], "agreement": {"margin": 0.03, "all methods but CCSD(T) on a cluster and RPBE and ωB97M-V on a cluster": {"on_each_member's_sign": {"agree": 3, "disagree": 0}, "on_each_pair's_order": {"agree": 0, "disagree": 0, "too_close_to_tell": 3}}, "all methods": {"on_each_member's_sign": {"agree": 3, "disagree": 0}, "on_each_pair's_order": {"agree": 0, "disagree": 2, "too_close_to_tell": 1}}, "HSE06-D3(BJ) against r²SCAN+rVV10": {"on_each_member's_sign": {"agree": 3, "disagree": 0}, "on_each_pair's_order": {"agree": 1, "disagree": 0, "too_close_to_tell": 2}, "mean_difference": 0.11, "mean_absolute_difference_as_percent_of_the_mean_size": 18.7, "mean_absolute_difference_in_changes_between_members_as_percent_of_their_mean_size": 42.9}, "rev-vdW-DF2 against r²SCAN+rVV10": {"on_each_member's_sign": {"agree": 3, "disagree": 0}, "on_each_pair's_order": {"agree": 0, "disagree": 0, "too_close_to_tell": 3}, "mean_difference": 0.0767, "mean_absolute_difference_as_percent_of_the_mean_size": 13.1, "mean_absolute_difference_in_changes_between_members_as_percent_of_their_mean_size": 57.1}, "CCSD(T) on a cluster against r²SCAN+rVV10": {"on_each_member's_sign": {"agree": 3, "disagree": 0}, "on_each_pair's_order": {"agree": 2, "disagree": 0, "too_close_to_tell": 1}, "mean_difference": 0.207, "mean_absolute_difference_as_percent_of_the_mean_size": 35.2, "mean_absolute_difference_in_changes_between_members_as_percent_of_their_mean_size": 28.6}, "RPBE against r²SCAN+rVV10": {"on_each_member's_sign": {"agree": 3, "disagree": 0}, "on_each_pair's_order": {"agree": 0, "disagree": 2, "too_close_to_tell": 1}, "mean_difference": 0.12, "mean_absolute_difference_as_percent_of_the_mean_size": 22.7, "mean_absolute_difference_in_changes_between_members_as_percent_of_their_mean_size": 328.6}, "ωB97M-V on a cluster against r²SCAN+rVV10": {"on_each_member's_sign": {"agree": 3, "disagree": 0}, "on_each_pair's_order": {"agree": 0, "disagree": 0, "too_close_to_tell": 3}, "mean_difference": 0.233, "mean_absolute_difference_as_percent_of_the_mean_size": 39.8, "mean_absolute_difference_in_changes_between_members_as_percent_of_their_mean_size": 57.1}}}, {"quantity": "the largest rise on the whole way from the reactants to the products, any desorption included, in eV", "methods_and_checks": [{"for": ["Ge(110), with one H on each top Ge atom; site 1; (*Ge)(*GeH)₂Ge"], "about": "Plane-wave PAW DFT on slabs in the DFT code, with no zero-point terms. A learned potential proposed the structures, r²SCAN+rVV10 converged them, and any other method is a single point on those. For five abstractions of H from silanes and germane by H or Br atoms in the gas, whose measured activation energies are 0.03 to 0.22 eV, r²SCAN+rVV10 and HSE06-D3(BJ) gave no barrier, and CCSD(T) on r²SCAN+rVV10's paths was 67% too low, so all missed our mark. RPBE has no dispersion term, so can put a state that dispersion binds, as it does a large adsorbed molecule, far too high. The methods' agreement is therefore also counted without it."}, {"for": ["Si(100)-(2×1), with one Cl on each dimer atom; site 1; (*Si)₂(*SiCl)Si", "Si(100)-(2×1), with one F on each dimer atom; site 1; (*Si)₂(*SiF)Si", "Si(111), with one F on each top Si atom; site 1; (*Si)₃Si"], "about": "Plane-wave PAW DFT on slabs in the DFT code, with no zero-point terms. A learned potential proposed the structures, r²SCAN+rVV10 converged them, and any other method is a single point on those. For five abstractions of H from silanes and germane by H or Br atoms in the gas, whose measured activation energies are 0.03 to 0.22 eV, r²SCAN+rVV10 and HSE06-D3(BJ) gave no barrier, and CCSD(T) on r²SCAN+rVV10's paths was 67% too low, so all missed our mark. RPBE has no dispersion term, so can put a state that dispersion binds, as it does a large adsorbed molecule, far too high. The methods' agreement is therefore also counted without it. A value “on a cluster” is a hybrid's on the slab, corrected to the named method on a cluster that is cut from it, and so isn't independent of that hybrid's."}], "members": [{"member": "Ge(110), with one H on each top Ge atom; site 1; (*Ge)(*GeH)₂Ge", "note": "No path was found."}, {"member": "Si(100)-(2×1), with one Cl on each dimer atom; site 1; (*Si)₂(*SiCl)Si", "note": "Its own record lists a doubt.", "r²SCAN+rVV10": 0.56, "CCSD(T) on a cluster": 0.78, "HSE06-D3(BJ)": 0.68, "rev-vdW-DF2": 0.72, "RPBE": 0.83, "ωB97M-V on a cluster": 0.81}, {"member": "Si(100)-(2×1), with one F on each dimer atom; site 1; (*Si)₂(*SiF)Si", "note": "Its own record lists a doubt.", "r²SCAN+rVV10": 0.63, "CCSD(T) on a cluster": 0.83, "HSE06-D3(BJ)": 0.72, "rev-vdW-DF2": 0.73, "RPBE": 0.73, "ωB97M-V on a cluster": 0.84}, {"member": "Si(111), with one F on each top Si atom; site 1; (*Si)₃Si", "note": "Its own record lists a doubt.", "r²SCAN+rVV10": 0.57, "CCSD(T) on a cluster": 0.77, "HSE06-D3(BJ)": 0.69, "rev-vdW-DF2": 0.7, "RPBE": 0.76, "ωB97M-V on a cluster": 0.81}], "agreement": {"margin": 0.03, "all methods but CCSD(T) on a cluster and RPBE and ωB97M-V on a cluster": {"on_each_member's_sign": {"agree": 3, "disagree": 0}, "on_each_pair's_order": {"agree": 0, "disagree": 0, "too_close_to_tell": 3}}, "all methods": {"on_each_member's_sign": {"agree": 3, "disagree": 0}, "on_each_pair's_order": {"agree": 0, "disagree": 1, "too_close_to_tell": 2}}, "HSE06-D3(BJ) against r²SCAN+rVV10": {"on_each_member's_sign": {"agree": 3, "disagree": 0}, "on_each_pair's_order": {"agree": 1, "disagree": 0, "too_close_to_tell": 2}, "mean_difference": 0.11, "mean_absolute_difference_as_percent_of_the_mean_size": 18.7, "mean_absolute_difference_in_changes_between_members_as_percent_of_their_mean_size": 42.9}, "rev-vdW-DF2 against r²SCAN+rVV10": {"on_each_member's_sign": {"agree": 3, "disagree": 0}, "on_each_pair's_order": {"agree": 0, "disagree": 0, "too_close_to_tell": 3}, "mean_difference": 0.13, "mean_absolute_difference_as_percent_of_the_mean_size": 22.2, "mean_absolute_difference_in_changes_between_members_as_percent_of_their_mean_size": 85.7}, "CCSD(T) on a cluster against r²SCAN+rVV10": {"on_each_member's_sign": {"agree": 3, "disagree": 0}, "on_each_pair's_order": {"agree": 2, "disagree": 0, "too_close_to_tell": 1}, "mean_difference": 0.207, "mean_absolute_difference_as_percent_of_the_mean_size": 35.2, "mean_absolute_difference_in_changes_between_members_as_percent_of_their_mean_size": 28.6}, "RPBE against r²SCAN+rVV10": {"on_each_member's_sign": {"agree": 3, "disagree": 0}, "on_each_pair's_order": {"agree": 0, "disagree": 1, "too_close_to_tell": 2}, "mean_difference": 0.187, "mean_absolute_difference_as_percent_of_the_mean_size": 31.8, "mean_absolute_difference_in_changes_between_members_as_percent_of_their_mean_size": 242.9}, "ωB97M-V on a cluster against r²SCAN+rVV10": {"on_each_member's_sign": {"agree": 3, "disagree": 0}, "on_each_pair's_order": {"agree": 0, "disagree": 0, "too_close_to_tell": 3}, "mean_difference": 0.233, "mean_absolute_difference_as_percent_of_the_mean_size": 39.8, "mean_absolute_difference_in_changes_between_members_as_percent_of_their_mean_size": 57.1}}}, {"quantity": "the saddle's energy from the gas, in eV", "methods_and_checks": [{"for": ["Ge(110), with one H on each top Ge atom; site 1; (*Ge)(*GeH)₂Ge"], "about": "Plane-wave PAW DFT on slabs in the DFT code, with no zero-point terms. A learned potential proposed the structures, r²SCAN+rVV10 converged them, and any other method is a single point on those. For five abstractions of H from silanes and germane by H or Br atoms in the gas, whose measured activation energies are 0.03 to 0.22 eV, r²SCAN+rVV10 and HSE06-D3(BJ) gave no barrier, and CCSD(T) on r²SCAN+rVV10's paths was 67% too low, so all missed our mark. RPBE has no dispersion term, so can put a state that dispersion binds, as it does a large adsorbed molecule, far too high. The methods' agreement is therefore also counted without it."}, {"for": ["Si(100)-(2×1), with one Cl on each dimer atom; site 1; (*Si)₂(*SiCl)Si", "Si(100)-(2×1), with one F on each dimer atom; site 1; (*Si)₂(*SiF)Si", "Si(111), with one F on each top Si atom; site 1; (*Si)₃Si"], "about": "Plane-wave PAW DFT on slabs in the DFT code, with no zero-point terms. A learned potential proposed the structures, r²SCAN+rVV10 converged them, and any other method is a single point on those. For five abstractions of H from silanes and germane by H or Br atoms in the gas, whose measured activation energies are 0.03 to 0.22 eV, r²SCAN+rVV10 and HSE06-D3(BJ) gave no barrier, and CCSD(T) on r²SCAN+rVV10's paths was 67% too low, so all missed our mark. RPBE has no dispersion term, so can put a state that dispersion binds, as it does a large adsorbed molecule, far too high. The methods' agreement is therefore also counted without it. A value “on a cluster” is a hybrid's on the slab, corrected to the named method on a cluster that is cut from it, and so isn't independent of that hybrid's."}], "members": [{"member": "Ge(110), with one H on each top Ge atom; site 1; (*Ge)(*GeH)₂Ge", "note": "No path was found."}, {"member": "Si(100)-(2×1), with one Cl on each dimer atom; site 1; (*Si)₂(*SiCl)Si", "note": "Its own record lists a doubt.", "r²SCAN+rVV10": 0.31, "CCSD(T) on a cluster": 0.53, "HSE06-D3(BJ)": 0.36, "rev-vdW-DF2": 0.38, "RPBE": 0.83, "ωB97M-V on a cluster": 0.52}, {"member": "Si(100)-(2×1), with one F on each dimer atom; site 1; (*Si)₂(*SiF)Si", "note": "Its own record lists a doubt.", "r²SCAN+rVV10": 0.33, "CCSD(T) on a cluster": 0.54, "HSE06-D3(BJ)": 0.39, "rev-vdW-DF2": 0.41, "RPBE": 0.73, "ωB97M-V on a cluster": 0.53}, {"member": "Si(111), with one F on each top Si atom; site 1; (*Si)₃Si", "note": "Its own record lists a doubt.", "r²SCAN+rVV10": 0.3, "CCSD(T) on a cluster": 0.51, "HSE06-D3(BJ)": 0.36, "rev-vdW-DF2": 0.38, "RPBE": 0.76, "ωB97M-V on a cluster": 0.51}], "agreement": {"margin": 0.03, "all methods but CCSD(T) on a cluster and RPBE and ωB97M-V on a cluster": {"on_each_member's_sign": {"agree": 3, "disagree": 0}, "on_each_pair's_order": {"agree": 0, "disagree": 0, "too_close_to_tell": 3}}, "all methods": {"on_each_member's_sign": {"agree": 3, "disagree": 0}, "on_each_pair's_order": {"agree": 0, "disagree": 0, "too_close_to_tell": 3}}, "HSE06-D3(BJ) against r²SCAN+rVV10": {"on_each_member's_sign": {"agree": 3, "disagree": 0}, "on_each_pair's_order": {"agree": 0, "disagree": 0, "too_close_to_tell": 3}, "mean_difference": 0.0567, "mean_absolute_difference_as_percent_of_the_mean_size": 18.1, "mean_absolute_difference_in_changes_between_members_as_percent_of_their_mean_size": null}, "rev-vdW-DF2 against r²SCAN+rVV10": {"on_each_member's_sign": {"agree": 3, "disagree": 0}, "on_each_pair's_order": {"agree": 0, "disagree": 0, "too_close_to_tell": 3}, "mean_difference": 0.0767, "mean_absolute_difference_as_percent_of_the_mean_size": 24.5, "mean_absolute_difference_in_changes_between_members_as_percent_of_their_mean_size": null}, "CCSD(T) on a cluster against r²SCAN+rVV10": {"on_each_member's_sign": {"agree": 3, "disagree": 0}, "on_each_pair's_order": {"agree": 0, "disagree": 0, "too_close_to_tell": 3}, "mean_difference": 0.213, "mean_absolute_difference_as_percent_of_the_mean_size": 68.1, "mean_absolute_difference_in_changes_between_members_as_percent_of_their_mean_size": null}, "RPBE against r²SCAN+rVV10": {"on_each_member's_sign": {"agree": 3, "disagree": 0}, "on_each_pair's_order": {"agree": 0, "disagree": 0, "too_close_to_tell": 3}, "mean_difference": 0.46, "mean_absolute_difference_as_percent_of_the_mean_size": 146.8, "mean_absolute_difference_in_changes_between_members_as_percent_of_their_mean_size": null}, "ωB97M-V on a cluster against r²SCAN+rVV10": {"on_each_member's_sign": {"agree": 3, "disagree": 0}, "on_each_pair's_order": {"agree": 0, "disagree": 0, "too_close_to_tell": 3}, "mean_difference": 0.207, "mean_absolute_difference_as_percent_of_the_mean_size": 66.0, "mean_absolute_difference_in_changes_between_members_as_percent_of_their_mean_size": null}}}, {"quantity": "the adsorption energy, in eV", "methods_and_checks": [{"for": ["Ge(110), with one H on each top Ge atom; site 1; (*Ge)(*GeH)₂Ge"], "about": "Plane-wave PAW DFT on slabs in the DFT code, with no zero-point terms. A learned potential proposed the structures, r²SCAN+rVV10 converged them, and any other method is a single point on those. For five abstractions of H from silanes and germane by H or Br atoms in the gas, whose measured activation energies are 0.03 to 0.22 eV, r²SCAN+rVV10 and HSE06-D3(BJ) gave no barrier, and CCSD(T) on r²SCAN+rVV10's paths was 67% too low, so all missed our mark. RPBE has no dispersion term, so can put a state that dispersion binds, as it does a large adsorbed molecule, far too high. The methods' agreement is therefore also counted without it."}, {"for": ["Si(100)-(2×1), with one Cl on each dimer atom; site 1; (*Si)₂(*SiCl)Si", "Si(100)-(2×1), with one F on each dimer atom; site 1; (*Si)₂(*SiF)Si", "Si(111), with one F on each top Si atom; site 1; (*Si)₃Si"], "about": "Plane-wave PAW DFT on slabs in the DFT code, with no zero-point terms. A learned potential proposed the structures, r²SCAN+rVV10 converged them, and any other method is a single point on those. For five abstractions of H from silanes and germane by H or Br atoms in the gas, whose measured activation energies are 0.03 to 0.22 eV, r²SCAN+rVV10 and HSE06-D3(BJ) gave no barrier, and CCSD(T) on r²SCAN+rVV10's paths was 67% too low, so all missed our mark. RPBE has no dispersion term, so can put a state that dispersion binds, as it does a large adsorbed molecule, far too high. The methods' agreement is therefore also counted without it. A value “on a cluster” is a hybrid's on the slab, corrected to the named method on a cluster that is cut from it, and so isn't independent of that hybrid's."}], "members": [{"member": "Ge(110), with one H on each top Ge atom; site 1; (*Ge)(*GeH)₂Ge", "note": "Its own record lists a doubt.", "r²SCAN+rVV10": -0.29, "HSE06-D3(BJ)": -0.33, "rev-vdW-DF2": -0.28, "RPBE": -0.01}, {"member": "Si(100)-(2×1), with one Cl on each dimer atom; site 1; (*Si)₂(*SiCl)Si", "note": "Its own record lists a doubt.", "r²SCAN+rVV10": -0.25, "CCSD(T) on a cluster": -0.26, "HSE06-D3(BJ)": -0.32, "rev-vdW-DF2": -0.28, "RPBE": 0.06, "ωB97M-V on a cluster": -0.29}, {"member": "Si(100)-(2×1), with one F on each dimer atom; site 1; (*Si)₂(*SiF)Si", "note": "Its own record lists a doubt.", "r²SCAN+rVV10": -0.3, "CCSD(T) on a cluster": -0.29, "HSE06-D3(BJ)": -0.34, "rev-vdW-DF2": -0.27, "RPBE": 0.12, "ωB97M-V on a cluster": -0.31}, {"member": "Si(111), with one F on each top Si atom; site 1; (*Si)₃Si", "note": "Its own record lists a doubt.", "r²SCAN+rVV10": -0.27, "CCSD(T) on a cluster": -0.26, "HSE06-D3(BJ)": -0.33, "rev-vdW-DF2": -0.29, "RPBE": 0.01, "ωB97M-V on a cluster": -0.29}], "agreement": {"margin": 0.03, "all methods but RPBE and CCSD(T) on a cluster and ωB97M-V on a cluster": {"on_each_member's_sign": {"agree": 4, "disagree": 0}, "on_each_pair's_order": {"agree": 0, "disagree": 0, "too_close_to_tell": 6}}, "all methods": {"on_each_member's_sign": {"agree": 0, "disagree": 2, "too_close_to_tell": 2}, "on_each_pair's_order": {"agree": 0, "disagree": 1, "too_close_to_tell": 5}}, "HSE06-D3(BJ) against r²SCAN+rVV10": {"on_each_member's_sign": {"agree": 4, "disagree": 0}, "on_each_pair's_order": {"agree": 0, "disagree": 0, "too_close_to_tell": 6}, "mean_difference": -0.0525, "mean_absolute_difference_as_percent_of_the_mean_size": 18.9, "mean_absolute_difference_in_changes_between_members_as_percent_of_their_mean_size": null}, "rev-vdW-DF2 against r²SCAN+rVV10": {"on_each_member's_sign": {"agree": 4, "disagree": 0}, "on_each_pair's_order": {"agree": 0, "disagree": 0, "too_close_to_tell": 6}, "mean_difference": -0.0025, "mean_absolute_difference_as_percent_of_the_mean_size": 8.1, "mean_absolute_difference_in_changes_between_members_as_percent_of_their_mean_size": null}, "RPBE against r²SCAN+rVV10": {"on_each_member's_sign": {"agree": 0, "disagree": 2, "too_close_to_tell": 2}, "on_each_pair's_order": {"agree": 1, "disagree": 1, "too_close_to_tell": 4}, "mean_difference": 0.323, "mean_absolute_difference_as_percent_of_the_mean_size": 116.2, "mean_absolute_difference_in_changes_between_members_as_percent_of_their_mean_size": null}, "CCSD(T) on a cluster against r²SCAN+rVV10": {"on_each_member's_sign": {"agree": 3, "disagree": 0}, "on_each_pair's_order": {"agree": 0, "disagree": 0, "too_close_to_tell": 3}, "mean_difference": 0.00333, "mean_absolute_difference_as_percent_of_the_mean_size": 3.7, "mean_absolute_difference_in_changes_between_members_as_percent_of_their_mean_size": 40.0}, "ωB97M-V on a cluster against r²SCAN+rVV10": {"on_each_member's_sign": {"agree": 3, "disagree": 0}, "on_each_pair's_order": {"agree": 0, "disagree": 0, "too_close_to_tell": 3}, "mean_difference": -0.0233, "mean_absolute_difference_as_percent_of_the_mean_size": 8.5, "mean_absolute_difference_in_changes_between_members_as_percent_of_their_mean_size": 60.0}}}, {"quantity": "the reaction energy, in eV", "methods_and_checks": [{"for": ["Ge(110), with one H on each top Ge atom; site 1; (*Ge)(*GeH)₂Ge"], "about": "Plane-wave PAW DFT on slabs in the DFT code, with no zero-point terms. A learned potential proposed the structures, r²SCAN+rVV10 converged them, and any other method is a single point on those. For five abstractions of H from silanes and germane by H or Br atoms in the gas, whose measured activation energies are 0.03 to 0.22 eV, r²SCAN+rVV10 and HSE06-D3(BJ) gave no barrier, and CCSD(T) on r²SCAN+rVV10's paths was 67% too low, so all missed our mark. RPBE has no dispersion term, so can put a state that dispersion binds, as it does a large adsorbed molecule, far too high. The methods' agreement is therefore also counted without it."}, {"for": ["Si(100)-(2×1), with one Cl on each dimer atom; site 1; (*Si)₂(*SiCl)Si", "Si(100)-(2×1), with one F on each dimer atom; site 1; (*Si)₂(*SiF)Si", "Si(111), with one F on each top Si atom; site 1; (*Si)₃Si"], "about": "Plane-wave PAW DFT on slabs in the DFT code, with no zero-point terms. A learned potential proposed the structures, r²SCAN+rVV10 converged them, and any other method is a single point on those. For five abstractions of H from silanes and germane by H or Br atoms in the gas, whose measured activation energies are 0.03 to 0.22 eV, r²SCAN+rVV10 and HSE06-D3(BJ) gave no barrier, and CCSD(T) on r²SCAN+rVV10's paths was 67% too low, so all missed our mark. RPBE has no dispersion term, so can put a state that dispersion binds, as it does a large adsorbed molecule, far too high. The methods' agreement is therefore also counted without it. A value “on a cluster” is a hybrid's on the slab, corrected to the named method on a cluster that is cut from it, and so isn't independent of that hybrid's."}], "members": [{"member": "Ge(110), with one H on each top Ge atom; site 1; (*Ge)(*GeH)₂Ge", "note": "Its own record lists a doubt.", "r²SCAN+rVV10": 0.59, "HSE06-D3(BJ)": 0.45, "rev-vdW-DF2": 0.78, "RPBE": 1.01}, {"member": "Si(100)-(2×1), with one Cl on each dimer atom; site 1; (*Si)₂(*SiCl)Si", "note": "Its own record lists a doubt.", "r²SCAN+rVV10": 0.31, "CCSD(T) on a cluster": 0.26, "HSE06-D3(BJ)": 0.21, "rev-vdW-DF2": 0.44, "RPBE": 0.72, "ωB97M-V on a cluster": 0.2}, {"member": "Si(100)-(2×1), with one F on each dimer atom; site 1; (*Si)₂(*SiF)Si", "note": "Its own record lists a doubt.", "r²SCAN+rVV10": 0.33, "CCSD(T) on a cluster": 0.3, "HSE06-D3(BJ)": 0.25, "rev-vdW-DF2": 0.46, "RPBE": 0.62, "ωB97M-V on a cluster": 0.23}, {"member": "Si(111), with one F on each top Si atom; site 1; (*Si)₃Si", "note": "Its own record lists a doubt.", "r²SCAN+rVV10": 0.29, "CCSD(T) on a cluster": 0.27, "HSE06-D3(BJ)": 0.22, "rev-vdW-DF2": 0.41, "RPBE": 0.64, "ωB97M-V on a cluster": 0.21}], "agreement": {"margin": 0.03, "all methods but RPBE and CCSD(T) on a cluster and ωB97M-V on a cluster": {"on_each_member's_sign": {"agree": 4, "disagree": 0}, "on_each_pair's_order": {"agree": 3, "disagree": 0, "too_close_to_tell": 3}}, "all methods": {"on_each_member's_sign": {"agree": 4, "disagree": 0}, "on_each_pair's_order": {"agree": 3, "disagree": 1, "too_close_to_tell": 2}}, "HSE06-D3(BJ) against r²SCAN+rVV10": {"on_each_member's_sign": {"agree": 4, "disagree": 0}, "on_each_pair's_order": {"agree": 3, "disagree": 0, "too_close_to_tell": 3}, "mean_difference": -0.0975, "mean_absolute_difference_as_percent_of_the_mean_size": 25.7, "mean_absolute_difference_in_changes_between_members_as_percent_of_their_mean_size": 25.0}, "rev-vdW-DF2 against r²SCAN+rVV10": {"on_each_member's_sign": {"agree": 4, "disagree": 0}, "on_each_pair's_order": {"agree": 4, "disagree": 0, "too_close_to_tell": 2}, "mean_difference": 0.143, "mean_absolute_difference_as_percent_of_the_mean_size": 37.5, "mean_absolute_difference_in_changes_between_members_as_percent_of_their_mean_size": 22.8}, "RPBE against r²SCAN+rVV10": {"on_each_member's_sign": {"agree": 4, "disagree": 0}, "on_each_pair's_order": {"agree": 3, "disagree": 0, "too_close_to_tell": 3}, "mean_difference": 0.367, "mean_absolute_difference_as_percent_of_the_mean_size": 96.7, "mean_absolute_difference_in_changes_between_members_as_percent_of_their_mean_size": 48.9}, "CCSD(T) on a cluster against r²SCAN+rVV10": {"on_each_member's_sign": {"agree": 3, "disagree": 0}, "on_each_pair's_order": {"agree": 0, "disagree": 0, "too_close_to_tell": 3}, "mean_difference": -0.0333, "mean_absolute_difference_as_percent_of_the_mean_size": 10.8, "mean_absolute_difference_in_changes_between_members_as_percent_of_their_mean_size": null}, "ωB97M-V on a cluster against r²SCAN+rVV10": {"on_each_member's_sign": {"agree": 3, "disagree": 0}, "on_each_pair's_order": {"agree": 0, "disagree": 0, "too_close_to_tell": 3}, "mean_difference": -0.0967, "mean_absolute_difference_as_percent_of_the_mean_size": 31.2, "mean_absolute_difference_in_changes_between_members_as_percent_of_their_mean_size": null}}}]}